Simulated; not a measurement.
{"formula": "Sc4NiAl", "space_group": "F-43m", "property": "magnetic moments under pressure", "method": {"name": "r²SCAN, from cells of slightly less and more volume with the shape and atoms relaxed, at 0 K", "program": "dft", "known_error": "In our tests of r²SCAN on three strongly magnetic metals, the net moment's fall with pressure was within 12% of the measured one in two of them, but three times too small in YFe₂, and in 29 crystals whose d ln m/d ln V was 1 or more, another meta-GGA found no magnetic order in half, and typically differed by a factor of two in the rest."}, "caution": "Some of these results are doubtful; see the notes after them.", "structure": {"cell": {"a": 12.474}, "sites": [["Sc", "16e", 0.1017, 0.1017, 0.1017], ["Sc", "24f", 0.3124, 0, 0], ["Sc", "24g", 0.5595, 0.25, 0.25], ["Ni", "16e", 0.8935, 0.8935, 0.8935], ["Al", "16e", 0.3302, 0.3302, 0.3302]], "relaxed_in": "r²SCAN", "starting_structure": "a calculated one from the Alexandria database"}, "values": {"log_moment_slope_with_log_volume": 1.71, "hydrostatic_bulk_modulus_GPa": 79.6}, "ground_state": {"method": "r²SCAN", "program": "dft", "energy_above_hull_meV_per_atom": 0, "magnetic_order": "ferromagnetic"}, "notes_on_the_results": {"notes": ["With 2% less and more volume (steps of 0.02 in ln V), and the shape and atoms relaxed, in the same magnetic order, the pressure changes by +1.65 and −1.54 GPa, which is a bulk modulus of 79.6 GPa.", "The integral of the spin density's size, which is 0.14 μB per atom, changes by −3.78% when squeezed and by +3.05% when stretched, so d ln m/d ln V is 1.71. The net moment changes by −0.022 and +0.016 μB per formula unit.", "Its elastic constants didn't settle whether the structure is mechanically stable, and these results are for it with its symmetry kept.", "The remaining notes are on the crystal's structure and ground state.", "DFT often gives a metal weak moments that the real one lacks, so this one's may not be real."]}, "run_times": {"this_property": ["r²SCAN relaxation in a fixed cell, 3 runs (24 atoms, 6×6×6 k-mesh, spin-polarised): from 2.2 min (1 step) to 2.9 min (3 steps) on 16 vCPUs (Intel Xeon), summing to 7.8 min."]}}